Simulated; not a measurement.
{"formula": "Ru5RhGa6", "space_group": "Immm", "property": "Mössbauer parameters", "of": {"nucleus": "99Ru"}, "method": {"name": "r²SCAN", "program": "dft", "known_error": "In our tests its isomer shifts missed 11 measured ones by 0.06 mm/s on average, of a range of 1.9."}, "notes": ["The parameters are for atoms at rest. Velocities are for the γ ray of 89.4 keV. The coupling is eQVzz, for the excited level's tabulated quadrupole moment Q of +231 mb (Stone, IAEA, INDC(NDS)-0833, 2021). A site's number counts its element's sites in the structure's order.", "The hyperfine field rests on the calculated magnetic order, leaves out its orbital and dipolar parts, which can be as large, and isn't given as a value. In our tests on two oxides, with parallel spins, it was 0.9 and 2.9 times the measured one.", "The isomer shift is against Ru metal, from the density at the nucleus by a straight line that is fitted to the measured shifts of 11 sites. Four of those are complex ions, which we calculated in salts of our own choice. We haven't compared this nucleus's calculated couplings with measured ones.", "The gradients are those of the magnetic state, whose order, uneven filling of the orbitals or slight distortion can give a site a gradient or an asymmetry that the structure's symmetry forbids."], "caution": "The crystal's structure or ground state is in some doubt; see the notes after the results.", "values": {"sites": {"Ru1": {"isomer_shift_mm_per_s": -0.6, "quadrupole_coupling_mm_per_s": 0.22, "Vzz_1e21_V_per_m2": 2.84, "asymmetry": 0.02, "Vzz_axis": "along b", "contact_hyperfine_field_T": null}, "Ru2": {"isomer_shift_mm_per_s": -0.61, "quadrupole_coupling_mm_per_s": -0.12, "Vzz_1e21_V_per_m2": -1.49, "asymmetry": 0.08, "Vzz_axis": "along b", "contact_hyperfine_field_T": null}, "Ru3": {"isomer_shift_mm_per_s": -0.59, "quadrupole_coupling_mm_per_s": -0.04, "Vzz_1e21_V_per_m2": -0.45, "asymmetry": 0.25, "Vzz_axis": "along b", "contact_hyperfine_field_T": null}}, "mean_isomer_shift_mm_per_s": -0.6}, "structure": {"cell": {"a": 4.242, "b": 5.996, "c": 12.716}, "sites": [["Ru", "2a", 0, 0, 0], ["Ru", "4i", 0, 0, 0.3353], ["Ru", "4j", 0.5, 0, 0.1672], ["Rh", "2d", 0.5, 0, 0.5], ["Ga", "4h", 0, 0.2527, 0.5], ["Ga", "8l", 0, 0.2486, 0.1674]], "relaxed_in": "r²SCAN", "starting_structure": "a calculated one from the Alexandria database"}, "ground_state": {"method": "r²SCAN", "program": "dft", "energy_above_hull_meV_per_atom": 3, "magnetic_order": "ferromagnetic", "kind_of_order_is_decided_in_this_method": false}, "notes_on_the_results": {"notes": ["At Ru1, a coarser mesh of k-points changes the quadrupole coupling by 0.01 mm/s.", "At Ru1 the calculation gives a contact hyperfine field of −2.0 T, counted as positive along the crystal's net spin moment.", "At Ru2, a coarser mesh of k-points changes the quadrupole coupling by 0.01 mm/s.", "At Ru2 the calculation gives a contact hyperfine field of −2.1 T, counted as positive along the crystal's net spin moment.", "At Ru3, a coarser mesh of k-points changes the quadrupole coupling by 0.01 mm/s.", "At Ru3 the calculation gives a contact hyperfine field of −2.7 T, counted as positive along the crystal's net spin moment.", "By Löwdin's projections, Ru1's d orbitals hold 7.55 electrons, and dxy + dx²−y² − (dxz + dyz)/2 − dz² is +0.01, with z along the axis of Vzz; Ru2's d orbitals hold 7.55 electrons, and dxy + dx²−y² − (dxz + dyz)/2 − dz² is 0.00, with z along the axis of Vzz; Ru3's d orbitals hold 7.53 electrons, and dxy + dx²−y² − (dxz + dyz)/2 − dz² is −0.01, with z along the axis of Vzz. These counts move charge from anions to cations, so they compare only between sites with like neighbours, and to about 0.03 electron. A positive imbalance makes Vzz more positive, but uneven p orbitals, which aren't counted, often outweigh it.", "The remaining notes are on the crystal's structure and ground state.", "The magnetic order is undecided, since the lowest states are too close to rank with confidence. DFT often gives a metal weak moments that the real one lacks, so this one's may not be real."]}, "run_times": {"this_property": ["r²SCAN single point with electric field gradients, 2 runs (12 atoms, spin-polarised): 42 s (540 k-points) and 79 s (1,125 k-points) on 16 vCPUs (AMD EPYC).", "r²SCAN single point (12 atoms, 540 k-points, spin-polarised): 43 s on 16 vCPUs (AMD EPYC).", "Together these used 44 vCPU-minutes."]}}